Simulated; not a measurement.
{"subject": "A step of wet etching: the Si–H bond of Si(OH)–H on an edge of a ten-atom cage cut from silicon and capped with H, as on a (100) face, attacked in water by HF₂⁻ with NH₄⁺, with 3 further water molecules", "context": "The cluster is a free molecule that stands for one site of silicon, with no lattice to hold it. The etchant is met in buffered HF. Clusters and etchants are crossed systematically, so this needn't be a workable etch, and one step's rate isn't a film's etch rate.", "cluster_smiles": "O[Si:1]1([H:2])[SiH]2[SiH2][SiH]3[SiH2][SiH]([SiH2]2)[SiH2][SiH]1[SiH2]3", "etchant_smiles": "[F-:3].F.[NH4+]", "numbered_atoms": "1 is the centre, 2 leaves it, and 3 or an atom like it attacks. Protons on N, O, S and halogens are free to move, so the names are of the starting forms.", "total_charge": 0, "method": {"search": "A learned potential (OrbMol-v2), with a correction for the solvent that we fitted to DFT, searched at random for the complexes, intermediates and saddles, with protons passing directly or by way of the other molecules. It kept only paths on which the named etchant breaks the named bond, though a water may bind the centre too, and which leave the cluster's other bonds whole. So an attack by another of the molecules, on another bond or on a capping group may be faster. Most of that search ran on a quicker network that we taught to copy the potential, which then refined the lowest. All structures are closed shells, so no path by way of radicals, or of the solid's own electrons and holes, was searched.", "structures_and_vibrations": "B3LYP-D4 in PySCF, in a C-PCM continuum of water with SMD's radii (but at least 2 Å for metals), then converged the lowest candidates, followed each saddle downhill to both its ends by relaxations in short steps, and gave the vibrations, by differences of its forces. Its basis is def2-SVP on H to F, and def2-TZVP on heavier atoms without the main groups' f functions, with diffuse functions on N, chalcogens and halogens. Every structure, vibration and energy here is from DFT or beyond. ", "energies": "Final energies are single points by PySCF, in the def2-TZVPD basis with density fitting, in SMD's continuum of water at 25 °C, with SMD18's radii for Br and I and at least 2 Å for each metal. Elements past Kr have def2's scalar-relativistic core potentials, and there is no other relativity, no spin–orbit coupling and no counterpoise correction. The second continuum is C-PCM, with 1.2 times the van der Waals radii (1.32 Å for H, and at least 2.4 Å for metals) and no surface tensions. The values in a vacuum are on the same structures. There most ions with two or more negative charges don't bind their last electrons, which only the basis holds in. CCSD(T) is a composite estimate of its basis limit in a vacuum, with ωB97M-V's solvation energy added: Hartree–Fock in quadruple zeta, MP2's correlation extrapolated from triple and quadruple zeta (both by PySCF), and Psi4's DLPNO-CCSD(T) less its local MP2 in triple zeta, with its normal cut-offs, but for a tight one on pairs and looser ones on triples. The bases are jun-cc-pV(n+d)Z for H, B to F and Al to Cl, cc-pwCVnZ for the d block, and aug-cc-pwCVnZ less its highest diffuse shell for the heavier p block, with core potentials from Cu on. The d block's outer cores and the heavier p block's d shells are correlated, and other cores are frozen. On 14 small reactions of ours, the local approximation was 0.014 eV (0.6% of their mean size) from canonical CCSD(T) on average, and at most 0.04 eV (3%), and bound every complex a little too weakly.", "charges_and_bond_orders": "Charges, Wiberg's bond orders (both in intrinsic atomic orbitals) and frontier levels are ωB97M-V's in SMD. Atoms are numbered by their lines in that point's own structure, and angles are in degrees.", "free_energies": "A free energy adds to each method's energy the zero-point and thermal terms of a rigid rotor and harmonic oscillator, with Grimme's free-rotor entropy for soft modes, at 1 mol/L. Each state is the lowest arrangement that was found for it, with no symmetry number or entropy of conformers, so values are for one bond. Changes of conformer and of hydrogen bonds, the moves of protons away from an intermediate's centre or within the reactants' and products' complexes, and a metal's uptake of water are all taken to be fast.", "barriers_and_rates": "The barrier is the largest rise in free energy along the path, from the separate reactants, their complex, or any intermediate that is reached before that rise's top. B3LYP-D4, with estimated thermal terms, judges which minima off the path are so reached. But where such a minimum seemed deep enough to raise the barrier, and its way in lay within about 30 kJ/mol of that top, ωB97M-V at 25 °C settles it for all methods. Every method's barrier is along the path that is lowest by ωB97M-V, which needn't be its own lowest. Rates are Eyring's, with no tunnelling or recrossing. The continuum is that of pure water at 25 °C at every temperature, which is a rough stand-in for a hot or concentrated bath, and its own entropy is counted in the energy. Bringing molecules together costs a gas's entropy here, so a barrier from the separate reactants probably grows too fast with temperature, by roughly 15 kJ/mol in 100 K, and these rates give no reliable activation energy."}, "known_errors": "These calculations missed their check against measurements, in every method. On 31 measured rates of molecules in water, ωB97M-V's barriers are 13 kJ/mol (17%) off on average, which is over a hundredfold in rate. It orders 49 of 53 clearly different pairs of molecules' rates rightly, but its differences are about as far off as the measured ones are large. Against 19 etch rates of Si, Ge and their compounds, each taken as one site's barrier, it's 27 kJ/mol (30%) off, and orders only 16 of 21 clear pairs rightly, so it doesn't predict selectivities. Its 22 activation energies are 30 kJ/mol (51%) too low on average. No molecule tested an oxidation, fluoride's attack on Si, or any bond of Si or Ge but Si–O, and nothing tested HfO₂, ZrO₂, a low-k film or any III–V compound but AlN. For Si–Si and Si–H bonds, ωB97M-V's barriers are 4 kJ/mol (5%) off on average against five etch rates of silicon, in baths with no oxidant. In our own tests, three new searches in place of the one, with an earlier and less thorough way of following them up, moved 102 barriers by 4 kJ/mol (6%) on average, 13 of them by over 10, and by at most 26. Converging and vibrating the structures again in a triple-zeta basis on every atom moved 21 smaller cases' barriers by 1.2 kJ/mol (1.4%) on average, and by at most 4. The forces leave out the grid's response. Adding it, on a finer grid, moved 34 structures' free energies by 0.3 kJ/mol on average (0.4% of a typical barrier), and by at most 3.", "separate_reactants": {"about": "The zero of every level is the cluster alone at 1 mol/L, and the etchant together with its waters at 1 mol/L, each in the continuum. That leaves out the coming together of HF₂⁻ and NH₄⁺ from a dilute bath, whose free energy is +11 kJ/mol by ωB97M-V at 1 mol/L, from three waters round each.", "cluster": {"centre": "Si2", "centre's_charge": 0.74, "centre's_neighbours": [{"atoms": "Si2–H13", "group": "H, which leaves", "length_ang": 1.492, "bond_order": 0.9, "charge": -0.15}, {"atoms": "Si2–O1", "group": "OH", "length_ang": 1.675, "bond_order": 0.75, "charge": -0.9, "hydrogen_bonds_accepted": 0, "angle_from_the_leaving_atom": 110}, {"atoms": "Si2–Si3", "group": "SiH(Si)(Si)", "length_ang": 2.344, "bond_order": 0.97, "charge": 0.01, "angle_from_the_leaving_atom": 110}, {"atoms": "Si2–Si10", "group": "SiH(Si)(Si)", "length_ang": 2.351, "bond_order": 0.94, "charge": -0.02, "angle_from_the_leaving_atom": 109}], "highest_filled_eV": -9.195, "lowest_empty_eV": 0.374}, "etchant_with_its_waters": {"molecules": "HF₂⁻ + NH₄⁺ + 3 H₂O", "highest_filled_eV": -11.541}}, "mechanism": "direct: no adduct of the new group was found to lie on the path", "lowest_path_found": [{"point": "the reactants' complex", "molecules": "Si₁₀H₁₆O + HF₂⁻ + NH₄⁺ + 3 H₂O", "free_energy_at_25_C_kJ_per_mol": {"ωB97M-V": 23.6, "PBE0-D3(BJ)": 17.4, "r²SCAN-D4": 19.9, "LC-ωPBE-D3(BJ)": 22.4, "ωB97M-V in C-PCM": 25.7}, "energy_without_thermal_terms_by_ωB97M-V_kJ_per_mol": -39.9, "centre": "Si2", "centre's_charge": 0.72, "centre's_neighbours": [{"atoms": "Si2–H3", "group": "H, which leaves", "length_ang": 1.492, "bond_order": 0.91, "charge": -0.14}, {"atoms": "Si2–O1", "group": "OH", "length_ang": 1.671, "bond_order": 0.74, "charge": -0.87, "hydrogen_bonds_accepted": 2, "angle_from_the_leaving_atom": 110}, {"atoms": "Si2–Si4", "group": "SiH(Si)(Si)", "length_ang": 2.345, "bond_order": 0.97, "charge": 0.01, "angle_from_the_leaving_atom": 110}, {"atoms": "Si2–Si11", "group": "SiH(Si)(Si)", "length_ang": 2.35, "bond_order": 0.95, "charge": -0.01, "angle_from_the_leaving_atom": 109}]}, {"point": "saddle 1", "what": "Between the two ends of its descents, Si2–F13 forms, Si2–H3 breaks, H34 moves from F14 to O17 and H42 moves from O17 to H3.", "unstable_mode_per_cm": "834i", "that_mode_mostly_changes": ["H3–H42", "O17–H42"], "free_energy_at_25_C_kJ_per_mol": {"ωB97M-V": 94.9, "PBE0-D3(BJ)": 88.9, "r²SCAN-D4": 78.7, "LC-ωPBE-D3(BJ)": 95.3, "ωB97M-V in C-PCM": 105.7}, "energy_without_thermal_terms_by_ωB97M-V_kJ_per_mol": 48.7, "centre": "Si2", "centre's_charge": 1.01, "centre's_neighbours": [{"atoms": "Si2–H3", "group": "H, which leaves", "length_ang": 1.867, "bond_order": 0.36, "charge": -0.32}, {"atoms": "Si2–O1", "group": "OH", "length_ang": 1.705, "bond_order": 0.66, "charge": -0.95, "hydrogen_bonds_accepted": 0, "angle_from_the_leaving_atom": 174}, {"atoms": "Si2–Si4", "group": "SiH(Si)(Si)", "length_ang": 2.344, "bond_order": 0.92, "charge": 0.01, "angle_from_the_leaving_atom": 82}, {"atoms": "Si2–Si11", "group": "SiH(Si)(Si)", "length_ang": 2.348, "bond_order": 0.91, "charge": -0.03, "angle_from_the_leaving_atom": 83}, {"atoms": "Si2–F13", "group": "F", "length_ang": 1.695, "bond_order": 0.53, "charge": -0.58, "hydrogen_bonds_accepted": 2, "angle_from_the_leaving_atom": 81}], "other_changing_bonds": [{"atoms": "H3–H42", "length_ang": 1.08, "bond_order": 0.33}, {"atoms": "F14–H34", "length_ang": 1.358, "bond_order": 0.24}, {"atoms": "O17–H34", "length_ang": 1.062, "bond_order": 0.59}, {"atoms": "O17–H42", "length_ang": 1.152, "bond_order": 0.49}]}, {"point": "the products' complex", "molecules": "Si₁₀H₁₅OF + F⁻ + NH₄⁺ + H₂ + 3 H₂O", "free_energy_at_25_C_kJ_per_mol": {"ωB97M-V": -64.3, "PBE0-D3(BJ)": -57.3, "r²SCAN-D4": -67.3, "LC-ωPBE-D3(BJ)": -58.6, "ωB97M-V in C-PCM": -60.1}, "energy_without_thermal_terms_by_ωB97M-V_kJ_per_mol": -105.7, "centre": "Si2", "centre's_charge": 1.17, "centre's_neighbours": [{"atoms": "Si2–H3", "group": "H₂, which leaves", "length_ang": 6.323, "bond_order": 0, "charge": 0.01}, {"atoms": "Si2–O1", "group": "OH", "length_ang": 1.633, "bond_order": 0.83, "charge": -0.9, "hydrogen_bonds_accepted": 1}, {"atoms": "Si2–Si4", "group": "SiH(Si)(Si)", "length_ang": 2.352, "bond_order": 0.91, "charge": -0.06}, {"atoms": "Si2–Si11", "group": "SiH(Si)(Si)", "length_ang": 2.351, "bond_order": 0.93, "charge": -0.03}, {"atoms": "Si2–F13", "group": "F", "length_ang": 1.645, "bond_order": 0.59, "charge": -0.59, "hydrogen_bonds_accepted": 0}], "imaginary_modes_counted_as_real_per_cm": ["43i"]}], "barrier": {"at_25_C_kJ_per_mol": {"ωB97M-V": 94.9, "PBE0-D3(BJ)": 88.9, "r²SCAN-D4": 78.7, "LC-ωPBE-D3(BJ)": 95.3, "ωB97M-V in C-PCM": 105.7}, "range_over_the_methods_kJ_per_mol": 27.0, "that_range_as_percent_of_ωB97M-V's_barrier": 28, "by_ωB97M-V_it_runs": "from the separate reactants to saddle 1", "its_parts_by_ωB97M-V_kJ_per_mol": {"energy_in_a_vacuum": 97.0, "the_continuum": -48.4, "zero_point_energy": -4.8, "thermal_enthalpy": 2.0, "minus_T_times_entropy": 49.2}, "the_same_rise_by_the_structures'_B3LYP-D4_kJ_per_mol": 110.5}, "rates": [{"celsius": 25, "barrier_by_ωB97M-V_kJ_per_mol": 94.9, "log10_of_the_rate_per_second_with_1_mol_per_L_of_etchant_with_its_parts_together": {"ωB97M-V": -3.8, "PBE0-D3(BJ)": -2.8, "r²SCAN-D4": -1.0, "LC-ωPBE-D3(BJ)": -3.9, "ωB97M-V in C-PCM": -5.7}}, {"celsius": 80, "barrier_by_ωB97M-V_kJ_per_mol": 104.7, "log10_of_the_rate_per_second_with_1_mol_per_L_of_etchant_with_its_parts_together": {"ωB97M-V": -2.6, "PBE0-D3(BJ)": -1.7, "r²SCAN-D4": -0.2, "LC-ωPBE-D3(BJ)": -2.7, "ωB97M-V in C-PCM": -4.2}}], "another_path": {"mechanism": "associative: the centre takes a new group, and the bond breaks afterwards", "points": ["the reactants' complex", {"point": "held point 1", "what": "No lower saddle was found for this part, in which Si2–F13 forms and H34 moves from F14 to O1. In its place this is the structure relaxed with Si2–F13 held apart, from which DFT falls to the bonded side when it's let go.", "force_left_on_that_bond_eV_per_ang": 0.1, "free_energy_at_25_C_kJ_per_mol": {"ωB97M-V": 58.1, "PBE0-D3(BJ)": 59.3, "r²SCAN-D4": 56.5, "LC-ωPBE-D3(BJ)": 57.1, "ωB97M-V in C-PCM": 63.4}, "energy_without_thermal_terms_by_ωB97M-V_kJ_per_mol": 8.5, "centre": "Si2", "centre's_charge": 0.72, "centre's_neighbours": [{"atoms": "Si2–H3", "group": "H, which leaves", "length_ang": 1.485, "bond_order": 0.91, "charge": -0.14}, {"atoms": "Si2–O1", "group": "OH", "length_ang": 1.69, "bond_order": 0.7, "charge": -0.84, "hydrogen_bonds_accepted": 1, "angle_from_the_leaving_atom": 108}, {"atoms": "Si2–Si4", "group": "SiH(Si)(Si)", "length_ang": 2.345, "bond_order": 0.97, "charge": 0.01, "angle_from_the_leaving_atom": 113}, {"atoms": "Si2–Si11", "group": "SiH(Si)(Si)", "length_ang": 2.348, "bond_order": 0.96, "charge": 0.01, "angle_from_the_leaving_atom": 113}, {"atoms": "Si2–F13", "group": "F", "length_ang": 3.277, "bond_order": 0, "charge": -0.71, "hydrogen_bonds_accepted": 1, "angle_from_the_leaving_atom": 60}]}, {"point": "intermediate 1", "what": "an adduct", "molecules": "Si₁₀H₁₇OF + F⁻ + NH₄⁺ + 3 H₂O", "free_energy_at_25_C_kJ_per_mol": {"ωB97M-V": 24.4, "PBE0-D3(BJ)": 36.1, "r²SCAN-D4": 33.0, "LC-ωPBE-D3(BJ)": 29.7, "ωB97M-V in C-PCM": 29.6}, "energy_without_thermal_terms_by_ωB97M-V_kJ_per_mol": -42.8, "centre": "Si2", "centre's_charge": 0.72, "centre's_neighbours": [{"atoms": "Si2–H3", "group": "H, which leaves", "length_ang": 1.477, "bond_order": 0.92, "charge": -0.13}, {"atoms": "Si2–O1", "group": "OH₂", "length_ang": 2.331, "bond_order": 0.21, "charge": -0.76, "hydrogen_bonds_accepted": 0, "angle_from_the_leaving_atom": 78}, {"atoms": "Si2–Si4", "group": "SiH(Si)(Si)", "length_ang": 2.351, "bond_order": 0.96, "charge": 0.01, "angle_from_the_leaving_atom": 122}, {"atoms": "Si2–Si11", "group": "SiH(Si)(Si)", "length_ang": 2.347, "bond_order": 0.96, "charge": 0.03, "angle_from_the_leaving_atom": 121}, {"atoms": "Si2–F13", "group": "F", "length_ang": 1.722, "bond_order": 0.48, "charge": -0.62, "hydrogen_bonds_accepted": 1, "angle_from_the_leaving_atom": 95}]}, {"point": "saddle 2", "what": "Between the two ends of its descents, Si2–H3 breaks, H34 moves from O1 to F14 and H37 moves from N15 to H3.", "unstable_mode_per_cm": "962i", "that_mode_mostly_changes": ["N15–H37", "H3–H37"], "free_energy_at_25_C_kJ_per_mol": {"ωB97M-V": 99.4, "PBE0-D3(BJ)": 93.3, "r²SCAN-D4": 83.1, "LC-ωPBE-D3(BJ)": 102.0, "ωB97M-V in C-PCM": 101.4}, "energy_without_thermal_terms_by_ωB97M-V_kJ_per_mol": 55.0, "centre": "Si2", "centre's_charge": 1.02, "centre's_neighbours": [{"atoms": "Si2–H3", "group": "H₂, which leaves", "length_ang": 1.932, "bond_order": 0.27, "charge": -0.28}, {"atoms": "Si2–O1", "group": "OH", "length_ang": 1.729, "bond_order": 0.62, "charge": -0.84, "hydrogen_bonds_accepted": 1, "angle_from_the_leaving_atom": 175}, {"atoms": "Si2–Si4", "group": "SiH(Si)(Si)", "length_ang": 2.342, "bond_order": 0.93, "charge": 0.01, "angle_from_the_leaving_atom": 81}, {"atoms": "Si2–Si11", "group": "SiH(Si)(Si)", "length_ang": 2.344, "bond_order": 0.92, "charge": -0.01, "angle_from_the_leaving_atom": 83}, {"atoms": "Si2–F13", "group": "F", "length_ang": 1.668, "bond_order": 0.57, "charge": -0.58, "hydrogen_bonds_accepted": 1, "angle_from_the_leaving_atom": 81}], "other_changing_bonds": [{"atoms": "O1–H34", "length_ang": 1.376, "bond_order": 0.28}, {"atoms": "H3–H37", "length_ang": 0.995, "bond_order": 0.44}, {"atoms": "F14–H34", "length_ang": 1.029, "bond_order": 0.53}, {"atoms": "N15–H37", "length_ang": 1.343, "bond_order": 0.41}]}, "the products' complex"], "barrier_at_25_C_kJ_per_mol": {"ωB97M-V": 99.4, "PBE0-D3(BJ)": 93.3, "r²SCAN-D4": 83.1, "LC-ωPBE-D3(BJ)": 102.0, "ωB97M-V in C-PCM": 101.4}}, "net_reaction": {"about": "That bond's reaction with the neutral reagent, between separate molecules in the continuum with no explicit water, each at 1 mol/L but for water, which is pure. Against eight measured equilibria, ωB97M-V's net reactions are 28 kJ/mol (109%) too favourable for the four in which HF replaces a borate's OH, and 6 (47%) off on average for the rest. Against the NBS tables (Wagman et al., J. Phys. Chem. Ref. Data 11, Suppl. 2, 1982), ωB97M-V in SMD hydrates a lone HF 14 kJ/mol (43%) too weakly, and a water 4 kJ/mol (16%) too strongly, which by itself makes the side with HF too high.", "smiles": "F + O[SiH]1[SiH]2[SiH2][SiH]3[SiH2][SiH]([SiH2]2)[SiH2][SiH]1[SiH2]3 >> O[Si]1(F)[SiH]2[SiH2][SiH]3[SiH2][SiH]([SiH2]2)[SiH2][SiH]1[SiH2]3 + [H][H]", "free_energy_at_25_C_kJ_per_mol": {"ωB97M-V": -106.8, "PBE0-D3(BJ)": -96.6, "r²SCAN-D4": -112.7, "LC-ωPBE-D3(BJ)": -101.0, "CCSD(T)": -103.1, "ωB97M-V in C-PCM": -111.4}, "energy_without_thermal_terms_by_ωB97M-V_kJ_per_mol": -104.2}, "other_saddles_or_held_points": {"about": "These are the structures' own B3LYP-D4 energies, with no thermal terms, above the reactants' complex. None is on the paths above.", "list": [{"between": ["the reactants' complex", "an adduct"], "is_a_saddle": true, "energy_kJ_per_mol": 43.4, "changing_bonds_ang": ["Si–F 2.27"]}, {"between": ["the products' complex", "an adduct"], "is_a_saddle": true, "energy_kJ_per_mol": 114.1, "changing_bonds_ang": ["Si–H 1.72", "H–H 1.04", "F–H 1.31", "O–H 1.09", "O–H 1.19"]}]}, "starts_in_the_search": 10379, "series": ["Si–H on cages cut from silicon, in which what changes is the site", "Si(OH)–H on an edge of a ten-atom cage cut from silicon and capped with H, as on a (100) face with each etchant"], "structures_ang": {"the separate cluster": ["O -1.976 -3.058 0.695", "Si -0.884 -2.355 -0.363", "Si 1.015 -1.841 0.912", "Si 2.613 -0.806 -0.463", "Si 1.733 1.164 -1.385", "Si 1.101 2.618 0.346", "Si -0.516 1.591 1.704", "Si 0.389 -0.368 2.629", "Si -2.395 1.059 0.401", "Si -1.772 -0.402 -1.326", "Si -0.151 0.630 -2.676", "H -2.850 -3.300 0.350", "H -0.534 -3.320 -1.445", "H 1.585 -3.091 1.494", "H 3.022 -1.736 -1.552", "H 3.824 -0.490 0.345", "H 2.763 1.818 -2.243", "H 0.550 3.876 -0.231", "H 2.293 2.974 1.164", "H -0.912 2.523 2.800", "H 1.577 -0.027 3.460", "H -0.615 -1.022 3.514", "H -2.979 2.306 -0.166", "H -3.434 0.418 1.254", "H -2.968 -0.747 -2.151", "H -0.719 1.867 -3.280", "H 0.240 -0.282 -3.787"], "the reactants' complex": ["O -1.535 0.462 -0.473", "Si -0.692 -0.804 -1.164", "H -1.464 -1.353 -2.316", "Si 1.343 0.095 -1.907", "Si 2.471 1.029 -0.074", "Si 2.829 -0.621 1.558", "Si 4.171 -2.309 0.628", "Si 3.084 -3.264 -1.222", "Si 2.673 -1.605 -2.831", "Si 1.037 -4.183 -0.536", "Si -0.311 -2.509 0.409", "Si 0.801 -1.580 2.255", "F -3.898 0.288 0.538", "F -3.533 1.152 2.662", "N -0.994 2.122 1.812", "O -2.174 2.966 -1.591", "O -4.800 2.370 -0.893", "O -1.257 4.559 0.421", "H -2.460 0.313 -0.118", "H 1.079 1.147 -2.932", "H 3.784 1.579 -0.514", "H 1.677 2.154 0.495", "H 3.528 -0.020 2.732", "H 5.479 -1.738 0.203", "H 4.441 -3.361 1.648", "H 3.941 -4.332 -1.814", "H 3.961 -1.021 -3.298", "H 1.989 -2.204 -4.010", "H 1.276 -5.257 0.468", "H 0.345 -4.796 -1.703", "H -1.612 -3.095 0.846", "H 1.083 -2.635 3.268", "H -0.058 -0.550 2.901", "H -3.720 0.752 1.718", "H -0.962 1.470 1.005", "H -1.841 1.892 2.360", "H -0.156 2.013 2.391", "H -1.060 3.097 1.439", "H -1.804 2.108 -1.292", "H -3.141 2.847 -1.436", "H -4.551 1.563 -0.382", "H -5.364 2.051 -1.613", "H -1.630 4.065 -0.356", "H -1.972 5.142 0.718"], "saddle 1": ["O -2.551 0.197 -0.671", "Si -0.918 -0.289 -0.595", "H 0.829 -0.943 -0.660", "Si -1.221 -2.140 0.810", "Si 0.870 -2.787 1.639", "Si 1.901 -0.953 2.682", "Si 0.523 -0.284 4.464", "Si -1.583 0.385 3.664", "Si -2.581 -1.459 2.599", "Si -1.289 2.210 2.208", "Si 0.103 1.558 0.435", "Si 2.185 0.910 1.284", "F -0.758 -0.409 -2.277", "F 2.962 0.962 -3.025", "N 0.587 1.812 -3.603", "O -2.765 2.557 -2.165", "O 2.410 -1.247 -2.207", "O 0.628 -2.154 -4.009", "H -2.708 1.010 -1.201", "H -1.866 -3.276 0.084", "H 1.731 -3.350 0.564", "H 0.711 -3.851 2.675", "H 3.225 -1.373 3.231", "H 1.162 0.843 5.202", "H 0.355 -1.409 5.428", "H -2.428 0.806 4.822", "H -2.747 -2.543 3.610", "H -3.943 -1.092 2.117", "H -2.613 2.663 1.695", "H -0.708 3.338 2.991", "H 0.264 2.695 -0.524", "H 2.779 2.001 2.112", "H 3.150 0.618 0.190", "H 2.677 -0.282 -2.561", "H 0.351 2.661 -3.077", "H 1.594 1.507 -3.384", "H -0.056 1.058 -3.324", "H 0.479 2.001 -4.605", "H -2.163 3.204 -1.765", "H -2.407 2.414 -3.056", "H 1.878 -1.673 -2.935", "H 1.613 -1.083 -1.391", "H -0.078 -1.712 -3.502", "H 0.415 -3.099 -3.968"], "the products' complex": ["O 0.852 2.199 0.797", "Si -0.552 1.983 -0.008", "H 2.467 -1.800 -4.077", "Si -0.370 0.357 -1.698", "Si -2.401 0.240 -2.867", "Si -4.147 -0.253 -1.377", "Si -3.711 -2.333 -0.380", "Si -1.699 -2.228 0.823", "Si 0.072 -1.680 -0.618", "Si -1.910 -0.588 2.488", "Si -2.289 1.509 1.503", "Si -4.292 1.406 0.280", "F -0.930 3.404 -0.745", "F 3.022 2.096 -0.367", "N 4.088 0.822 1.745", "O 4.288 -1.667 0.316", "O 1.700 1.293 3.269", "O 3.685 -0.010 -1.777", "H 1.750 2.170 0.287", "H 0.744 0.709 -2.624", "H -2.327 -0.819 -3.912", "H -2.660 1.539 -3.548", "H -5.436 -0.314 -2.125", "H -3.621 -3.383 -1.433", "H -4.824 -2.700 0.540", "H -1.425 -3.547 1.464", "H 0.252 -2.765 -1.621", "H 1.330 -1.565 0.168", "H -3.055 -0.925 3.379", "H -0.680 -0.551 3.326", "H -2.366 2.574 2.545", "H -4.569 2.726 -0.351", "H -5.421 1.090 1.198", "H 1.793 -1.553 -3.824", "H 4.213 -0.155 1.406", "H 4.962 1.171 2.148", "H 3.323 0.869 2.449", "H 3.794 1.408 0.923", "H 4.031 -1.159 -0.495", "H 3.522 -2.230 0.506", "H 1.181 0.516 3.528", "H 1.281 1.610 2.436", "H 2.968 -0.269 -2.374", "H 3.366 0.805 -1.304"], "held point 1": ["O 1.580 1.793 1.181", "Si 1.213 1.203 -0.361", "H 2.115 1.880 -1.328", "Si -1.048 1.729 -0.692", "Si -2.199 0.943 1.202", "Si -1.912 -1.381 1.392", "Si -2.778 -2.421 -0.529", "Si -1.635 -1.646 -2.432", "Si -2.033 0.662 -2.533", "Si 0.604 -2.273 -2.131", "Si 1.521 -1.124 -0.305", "Si 0.372 -1.890 1.596", "F 0.970 0.539 -3.560", "F 0.691 3.636 2.457", "N 0.206 -0.414 -5.661", "O 0.044 2.216 4.750", "O 3.421 0.675 2.624", "O 2.081 0.383 4.958", "H 2.330 1.373 1.718", "H -1.223 3.208 -0.794", "H -3.652 1.248 1.070", "H -1.711 1.612 2.439", "H -2.643 -1.874 2.597", "H -2.630 -3.898 -0.405", "H -4.233 -2.121 -0.642", "H -2.195 -2.314 -3.644", "H -1.687 1.280 -3.836", "H -3.508 0.834 -2.363", "H 0.578 -3.715 -1.738", "H 1.427 -2.189 -3.361", "H 2.972 -1.449 -0.167", "H 0.913 -1.266 2.834", "H 0.534 -3.366 1.729", "H 1.056 2.877 1.890", "H 0.760 -0.068 -6.449", "H 0.281 -1.436 -5.649", "H 0.587 0.060 -4.620", "H -0.774 -0.173 -5.836", "H -0.792 1.771 4.538", "H 0.232 2.765 3.960", "H 2.982 0.564 3.510", "H 4.187 1.248 2.781", "H 1.675 -0.497 4.921", "H 1.322 1.015 4.893"], "intermediate 1": ["O 1.317 0.919 1.752", "Si 1.325 0.835 -0.578", "H 1.537 2.275 -0.327", "Si -0.777 -0.185 -0.314", "Si -0.920 -1.500 1.619", "Si 0.864 -3.023 1.681", "Si 0.654 -4.441 -0.181", "Si 0.769 -3.183 -2.161", "Si -0.991 -1.626 -2.158", "Si 2.871 -2.135 -2.239", "Si 3.097 -0.693 -0.399", "Si 2.960 -1.976 1.559", "F 1.278 0.977 -2.294", "F -0.445 2.686 2.073", "N -1.557 3.762 -0.107", "O -4.119 2.638 0.560", "O -2.800 1.933 2.850", "O -0.727 2.889 -2.747", "H 2.151 1.258 2.110", "H -1.882 0.813 -0.348", "H -0.983 -0.681 2.858", "H -2.183 -2.292 1.554", "H 0.785 -3.840 2.928", "H -0.646 -5.167 -0.118", "H 1.741 -5.460 -0.167", "H 0.627 -4.098 -3.333", "H -2.277 -2.378 -2.077", "H -1.002 -0.862 -3.435", "H 3.927 -3.187 -2.203", "H 3.029 -1.387 -3.517", "H 4.414 0.007 -0.468", "H 4.005 -3.038 1.509", "H 3.224 -1.153 2.770", "H -1.189 3.434 -1.023", "H -1.014 3.356 0.702", "H -2.547 3.458 0.001", "H 0.630 1.639 1.942", "H -1.511 4.785 -0.075", "H -3.736 2.340 1.425", "H -4.835 3.246 0.796", "H -2.769 0.990 3.066", "H -1.867 2.175 2.588", "H 0.015 2.256 -2.773", "H -0.441 3.632 -3.299"], "saddle 2": ["O -0.306 1.960 -0.211", "Si -0.019 0.512 0.689", "H 0.260 -1.030 1.818", "Si -2.218 -0.293 0.743", "Si -3.058 -0.053 -1.437", "Si -1.645 -1.186 -2.937", "Si -1.593 -3.455 -2.329", "Si -0.723 -3.702 -0.159", "Si -2.151 -2.562 1.316", "Si 1.476 -2.882 -0.177", "Si 1.447 -0.613 -0.753", "Si 0.554 -0.354 -2.908", "F 0.654 1.282 2.006", "F -1.885 3.710 0.255", "N 1.874 -1.132 3.505", "O 1.783 3.497 -0.773", "O 0.139 5.624 -0.036", "O 3.117 2.645 1.527", "H 0.504 2.492 -0.481", "H -3.046 0.483 1.713", "H -3.152 1.387 -1.805", "H -4.425 -0.638 -1.552", "H -2.199 -1.068 -4.318", "H -0.753 -4.216 -3.297", "H -2.971 -4.021 -2.386", "H -0.707 -5.152 0.194", "H -1.727 -2.746 2.731", "H -3.510 -3.162 1.177", "H 2.141 -3.091 1.137", "H 2.243 -3.663 -1.191", "H 2.816 -0.022 -0.682", "H 0.564 1.081 -3.306", "H 1.350 -1.107 -3.918", "H -1.243 2.927 0.071", "H 1.989 -2.089 3.850", "H 2.772 -0.807 3.137", "H 0.942 -1.078 2.541", "H 1.606 -0.530 4.288", "H 2.348 3.282 0.005", "H 1.322 4.335 -0.539", "H -0.077 6.257 -0.738", "H -0.662 5.069 0.060", "H 3.806 1.996 1.321", "H 2.366 2.115 1.850"]}, "run_times": ["search by a learned potential (OrbMol-v2) plus a model of solvation (44 atoms): 1,087 s on 32 vCPUs (AMD EPYC).", "convergence of saddles, with the descents to their ends, by B3LYP-D4 in C-PCM water, in PySCF, 7 runs (44 atoms): 1,025 to 3,187 s each on 32 vCPUs (AMD EPYC, Intel Xeon).", "relaxation of the lowest candidates by B3LYP-D4 in C-PCM water, in PySCF, 3 runs (44 atoms): 1,863 to 2,368 s each on 32 vCPUs (AMD EPYC).", "vibrations by B3LYP-D4 in C-PCM water, in PySCF, 20 runs (27 to 44 atoms): 805 to 3,087 s each on 32 vCPUs (AMD EPYC, Intel Xeon).", "def2-TZVPD single points in PySCF, in four functionals in SMD water, and in ωB97M-V also in C-PCM and a vacuum, 7 runs (44 atoms): 1,337 to 3,040 s each on 16 vCPUs (AMD EPYC, Intel Xeon).", "search by a learned potential (OrbMol-v2) plus a model of solvation, 3 runs (17 to 27 atoms): 46 to 483 s each on 16 vCPUs (AMD EPYC, Intel Xeon).", "relaxation of the lowest candidates by B3LYP-D4 in C-PCM water, in PySCF, 2 runs (27 atoms): 231 to 264 s each on 16 vCPUs (AMD EPYC).", "relaxation of the lowest candidates by B3LYP-D4 in C-PCM water, in PySCF, 3 runs (2 to 17 atoms): 12 to 150 s each on 4 vCPUs (AMD EPYC).", "vibrations by B3LYP-D4 in C-PCM water, in PySCF (17 atoms): 161 s on 16 vCPUs (AMD EPYC).", "search by a learned potential (OrbMol-v2) plus a model of solvation, 2 runs (2 atoms): 11 to 13 s each on 4 vCPUs (AMD EPYC).", "vibrations by B3LYP-D4 in C-PCM water, in PySCF, 2 runs (2 atoms): 4 to 7 s each on 4 vCPUs (AMD EPYC).", "def2-TZVPD single points in PySCF, in four functionals in SMD water, and in ωB97M-V also in C-PCM and a vacuum, 2 runs (27 atoms): 542 to 688 s each on 8 vCPUs (AMD EPYC).", "def2-TZVPD single points in PySCF, in four functionals in SMD water, and in ωB97M-V also in C-PCM and a vacuum, 3 runs (2 to 17 atoms): 5 to 171 s each on 4 vCPUs (AMD EPYC)."]}